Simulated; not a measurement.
{"material": "P-6m2 TaN(11-20) on Pbcn W₂C(010)", "family": "joints between two conductors", "design": {"substrate": "W2C", "film": "TaN P-6m2", "fit": 1}, "method": "One abrupt interface between two stoichiometric slabs in vacuum, at 0 K, with the film strained to the substrate. Indices are on the axes of each space group's standard setting. Each crystal was relaxed beforehand in r²SCAN+rVV10 in VASP. The learned potential PET-MAD ranked its faces and endings, and with D3 chose the arrangement, and but for magnetic metals and some other magnets set the film's thinning and inner displacements and each slab's far face, which DFT holds as they are. r²SCAN+rVV10 in our DFT code (PAW, 480 eV, dipole correction) relaxed up to 6 Å on each side of the interface, and the same atoms of each slab alone, for up to three pairs of endings. The values are those of the pair with the highest work of separation less the cost of its two cuts, which is the potential's less what the bare slabs gain in DFT.", "check_against_measurements": {"summary": "The works were compared with published values for 30 pairs. The 6 pairs of solid elements, whose values rest on estimated surface energies, were 0.27 J/m² off (root mean square), but the 24 of a metal on a carbide, nitride or boride, mostly measured as liquid drops and then raised by 28% (the median by which the solid metals' calculated surface energies exceed their liquids' measured surface tensions), were 1.3 J/m² too high on average, and their differences hardly beat predicting none (1.15 against 1.26 J/m²). The work functions of 41 faces, nearly all of elements, were 0.31 eV off, and 0.11 eV too low on average. Works between other compounds, and the distance, are unchecked. About a fifth of the library was added after this comparison: most of its magnets, ordered alloys and semimetals, every crystal of over 24 atoms, and those with Pr, Nd or a noble gas.", "properties": {"work of separation": {"bar": "missed, with an error in a change of 1.18 J/m², against a bar of 0.45 and 1.44 for predicting no change", "least_change_taken_as_resolved": "1.45 J/m²"}, "contact potential": {"bar": "missed, with an error in a change of 0.41 eV, against a bar of 0.30 and 0.82 for predicting no change", "least_change_taken_as_resolved": "0.45 eV"}}}, "warnings": ["Nothing tests how far the two crystals would react in time, or whether this interface could be grown. Other faces, endings or oxygen contents can give very different values."], "substrate": {"formula": "W2C", "space_group": "Pbcn", "lattice_lengths_A": [4.705, 6.063, 5.194], "face": "(010)", "cells_in_the_ending": 1, "outer_planes_before_relaxing": "W₂C, W₂C at 1.6 Å", "on_the_relaxed_bare_face": "each element's outermost atom lies at a depth of 0.0 Å for C and 0.3 Å for W", "bare_work_function_eV": 4.73}, "film": {"formula": "TaN", "space_group": "P-6m2", "lattice_lengths_A": [2.931, 2.931, 2.881], "face": "(11-20)", "cells_in_the_ending": 1, "outer_planes_before_relaxing": "TaN, TaN at 1.5 Å, TaN at 2.9 Å", "on_the_relaxed_bare_face": "each element's outermost atom lies at a depth of 0.0 Å for Ta and 0.1 Å for N", "note": "The lattice lengths are the unstrained crystal's, and the bare levels the strained film's.", "bare_work_function_eV": 4.88}, "fit": "5 cells of TaN(11-20) on 3 of W₂C(010), with [1-100] along [001], in 73.3 Å² and 152 atoms; the film is strained by +2.3% and −2.0% in the plane and −0.1% along its normal", "values": {"work_of_separation_J_per_m2": 4.89, "shortest_distance_across_A": 2.03, "contact_potential_eV": 0.15}, "standard_errors": {"work_of_separation_J_per_m2": 0.15, "contact_potential_eV": 0.13, "shortest_distance_across_A": 0.01}, "definitions": {"work_of_separation_J_per_m2": "The energy to part the interface into two relaxed slabs, with the film still strained.", "shortest_distance_across_A": "The shortest distance between an atom of the substrate and one of the film.", "contact_potential_eV": "The film's work function less the substrate's, on the bare faces that join.", "standard_errors": "Rough allowances for tied endings, a field in a slab, charge in r²SCAN's bands or a semimetal's gap on the k-mesh. They aren't statistical, and leave out the method's own error."}, "search": ["the learned potential PET-MAD, with D3's dispersion, relaxed 32 placings of 2 pairs of endings, and has a work of separation of 5.15 J/m² for this one", "W₂C ends, before relaxing and in one cell of its face, in W₂C, W₂C at 1.6 Å", "TaN ends, before relaxing and in one cell of its face, in TaN, TaN at 1.5 Å, TaN at 2.9 Å"], "other_endings": ["in the same DFT with W₂C ending in W₂C, W₂C at 1.5 Å, which ranks 0.31 J/m² behind: contact potential +0.42 eV and work of separation 4.58 J/m², with a bare work function of 4.46 eV for W₂C and Ta–C nearest across (its joined cell's furthest atom, of W, moved 0.56 Å; less sure, for the start of a reaction or of mixing)", "another pair of endings ties with the first, in this ranking or in the potential's alone, so its values could have come first"], "bonding": "shortest distance across 2.03 Å (Ta–C, the film's atom first); contacts within 1.17 times their covalent radii and 0.7 Å of both atoms' shortest: Ta–C 6.8 per nm² at 2.03–2.48 Å, N–W 9.5 per nm² at 2.04–2.45 Å, Ta–W 4.1 per nm² at 2.56–2.82 Å", "structure": {"cell_A": [[0.0, 5.194, 0.0], [-14.114, 0.0, 0.0], [0.0, 0.0, 35.84]], "symbols": "C W W W W C C W W W W C C W W W W C C W W W W C C W W W W C C W W W W C C W W W W C C W W W W C C W W W W C C W W W W C C W W W W C C W W W W C Ta N Ta N Ta N Ta N Ta N Ta N Ta N Ta N Ta N Ta N Ta N Ta N Ta N Ta N Ta N Ta N Ta N Ta N Ta N Ta N Ta N Ta N Ta N Ta N Ta N Ta N Ta N Ta N Ta N Ta N Ta N Ta N Ta N Ta N Ta N Ta N Ta N Ta N Ta N Ta N", "substrate_atoms": 72, "positions_from_the_learned_potential_A": [[-7.06, 3.9, 6.63], [-8.04, 2.19, 6.92], [-6.07, 0.4, 6.91], [-8.22, 4.77, 8.26], [-5.9, 3.01, 8.26], [-9.41, 1.29, 8.25], [-9.41, 3.89, 9.77], [-5.91, 0.43, 9.78], [-8.21, 2.17, 9.78], [-5.84, 3.02, 11.29], [-8.27, 4.77, 11.3], [-7.06, 1.3, 11.32], [-7.03, 3.89, 12.77], [-8.27, 2.19, 12.78], [-5.84, 0.44, 12.82], [-8.22, 4.75, 14.25], [-5.91, 3.03, 14.34], [-9.39, 1.3, 14.27], [-9.45, 3.83, 15.84], [-5.91, 0.49, 15.88], [-8.21, 2.16, 15.79], [-5.86, 3.07, 17.4], [-8.06, 4.68, 17.1], [-7.3, 1.5, 17.45], [-2.36, 3.9, 6.63], [-3.34, 2.19, 6.92], [-1.36, 0.4, 6.91], [-3.51, 4.77, 8.26], [-1.19, 3.01, 8.26], [-4.71, 1.29, 8.25], [-4.7, 3.89, 9.77], [-1.2, 0.43, 9.78], [-3.5, 2.17, 9.78], [-1.14, 3.02, 11.29], [-3.57, 4.77, 11.3], [-2.35, 1.3, 11.32], [-2.36, 3.9, 12.79], [-3.56, 2.18, 12.83], [-1.16, 0.43, 12.83], [-3.52, 4.77, 14.34], [-1.2, 3.03, 14.33], [-4.7, 1.31, 14.37], [-4.74, 3.89, 15.83], [-1.15, 0.51, 15.91], [-3.49, 2.13, 15.93], [-1.27, 3.22, 17.36], [-3.43, 4.68, 17.2], [-2.28, 1.35, 17.47], [-11.77, 3.9, 6.63], [-12.74, 2.19, 6.92], [-10.77, 0.4, 6.91], [-12.92, 4.77, 8.26], [-10.6, 3.01, 8.26], [-0.0, 1.29, 8.25], [-0.0, 3.89, 9.77], [-10.61, 0.43, 9.78], [-12.91, 2.17, 9.78], [-10.55, 3.02, 11.29], [-12.98, 4.77, 11.3], [-11.76, 1.3, 11.32], [-11.77, 3.88, 12.78], [-12.99, 2.17, 12.82], [-10.56, 0.4, 12.77], [-12.93, 4.75, 14.29], [-10.62, 3.0, 14.32], [-14.09, 1.31, 14.36], [-0.03, 3.88, 15.83], [-10.58, 0.38, 15.7], [-12.88, 2.14, 15.92], [-10.62, 3.13, 17.5], [-12.81, 4.7, 17.18], [-11.51, 1.23, 17.26], [-6.32, 3.49, 29.21], [-7.73, 2.0, 29.16], [-6.32, 1.04, 27.89], [-7.74, 4.5, 27.88], [-6.33, 3.63, 26.38], [-7.74, 1.9, 26.36], [-6.33, 1.03, 24.93], [-7.74, 4.51, 24.92], [-6.33, 3.63, 23.45], [-7.74, 1.91, 23.46], [-6.33, 1.01, 22.02], [-7.73, 4.49, 21.99], [-6.31, 3.57, 20.49], [-7.74, 1.87, 20.5], [-6.28, 0.89, 19.12], [-7.73, 4.5, 19.16], [-9.15, 3.49, 29.21], [-10.56, 2.0, 29.16], [-9.15, 1.04, 27.89], [-10.56, 4.5, 27.88], [-9.15, 3.63, 26.38], [-10.56, 1.9, 26.36], [-9.15, 1.03, 24.93], [-10.56, 4.51, 24.92], [-9.15, 3.63, 23.45], [-10.56, 1.91, 23.47], [-9.14, 1.03, 22.0], [-10.56, 4.51, 22.02], [-9.15, 3.64, 20.45], [-10.56, 1.9, 20.64], [-9.14, 1.04, 19.01], [-10.55, 4.58, 19.17], [-11.97, 3.49, 29.21], [-13.38, 2.0, 29.16], [-11.97, 1.04, 27.89], [-13.38, 4.5, 27.88], [-11.97, 3.63, 26.38], [-13.39, 1.9, 26.36], [-11.97, 1.03, 24.93], [-13.39, 4.51, 24.92], [-11.97, 3.64, 23.46], [-13.39, 1.92, 23.47], [-11.98, 1.04, 22.06], [-13.39, 4.51, 22.01], [-11.96, 3.68, 20.5], [-13.43, 1.93, 20.55], [-11.98, 1.09, 19.25], [-13.34, 4.64, 19.19], [-0.68, 3.49, 29.21], [-2.09, 2.0, 29.16], [-0.68, 1.04, 27.89], [-2.09, 4.5, 27.88], [-0.68, 3.63, 26.38], [-2.09, 1.9, 26.36], [-0.68, 1.03, 24.93], [-2.09, 4.51, 24.92], [-0.68, 3.64, 23.45], [-2.09, 1.91, 23.46], [-0.68, 1.04, 21.99], [-2.08, 4.5, 22.0], [-0.68, 3.62, 20.45], [-2.09, 1.9, 20.56], [-0.7, 0.96, 18.99], [-2.09, 4.44, 19.06], [-3.5, 3.49, 29.21], [-4.91, 2.0, 29.16], [-3.5, 1.04, 27.89], [-4.91, 4.5, 27.88], [-3.5, 3.63, 26.38], [-4.92, 1.9, 26.36], [-3.5, 1.03, 24.93], [-4.92, 4.51, 24.92], [-3.5, 3.63, 23.46], [-4.92, 1.91, 23.47], [-3.5, 1.02, 22.03], [-4.92, 4.49, 22.01], [-3.5, 3.64, 20.53], [-4.92, 1.89, 20.61], [-3.52, 1.08, 19.2], [-4.87, 4.46, 19.06]], "relaxed_positions_A": [[-7.06, 3.9, 6.63], [-8.04, 2.19, 6.92], [-6.07, 0.4, 6.91], [-8.22, 4.77, 8.26], [-5.9, 3.01, 8.26], [-9.41, 1.29, 8.25], [-9.41, 3.89, 9.77], [-5.91, 0.43, 9.78], [-8.21, 2.17, 9.78], [-5.84, 3.02, 11.29], [-8.27, 4.77, 11.3], [-7.06, 1.3, 11.32], [-7.04, 3.89, 12.78], [-8.26, 2.18, 12.78], [-5.85, 0.42, 12.81], [-8.21, 4.77, 14.29], [-5.91, 3.02, 14.35], [-9.4, 1.3, 14.3], [-9.44, 3.85, 15.89], [-5.95, 0.45, 15.88], [-8.19, 2.18, 15.76], [-5.8, 2.99, 17.4], [-8.02, 4.6, 17.2], [-7.29, 1.45, 17.44], [-2.36, 3.9, 6.63], [-3.34, 2.19, 6.92], [-1.36, 0.4, 6.91], [-3.51, 4.77, 8.26], [-1.19, 3.01, 8.26], [-4.71, 1.29, 8.25], [-4.7, 3.89, 9.77], [-1.2, 0.43, 9.78], [-3.5, 2.17, 9.78], [-1.14, 3.02, 11.29], [-3.57, 4.77, 11.3], [-2.35, 1.3, 11.32], [-2.35, 3.9, 12.79], [-3.56, 2.19, 12.81], [-1.16, 0.43, 12.82], [-3.51, 4.78, 14.35], [-1.19, 3.02, 14.33], [-4.72, 1.3, 14.35], [-4.74, 3.9, 15.83], [-1.15, 0.49, 15.88], [-3.49, 2.15, 15.84], [-1.34, 3.23, 17.38], [-3.45, 4.7, 17.24], [-2.32, 1.36, 17.43], [-11.77, 3.9, 6.63], [-12.74, 2.19, 6.92], [-10.77, 0.4, 6.91], [-12.92, 4.77, 8.26], [-10.6, 3.01, 8.26], [-0.0, 1.29, 8.25], [-0.0, 3.89, 9.77], [-10.61, 0.43, 9.78], [-12.91, 2.17, 9.78], [-10.55, 3.02, 11.29], [-12.98, 4.77, 11.3], [-11.76, 1.3, 11.32], [-11.77, 3.88, 12.78], [-12.96, 2.17, 12.82], [-10.57, 0.41, 12.79], [-12.92, 4.76, 14.32], [-10.61, 3.0, 14.35], [-14.08, 1.31, 14.36], [-0.04, 3.88, 15.86], [-10.63, 0.36, 15.69], [-12.95, 2.11, 16.02], [-10.61, 3.17, 17.56], [-12.82, 4.63, 17.24], [-11.51, 1.23, 17.28], [-6.32, 3.55, 29.23], [-7.73, 2.05, 29.19], [-6.32, 1.1, 27.91], [-7.74, 4.56, 27.9], [-6.32, 3.69, 26.4], [-7.74, 1.95, 26.38], [-6.33, 1.09, 24.95], [-7.74, 4.57, 24.94], [-6.33, 3.69, 23.47], [-7.74, 1.97, 23.49], [-6.33, 1.08, 22.04], [-7.74, 4.54, 22.01], [-6.32, 3.65, 20.51], [-7.74, 1.95, 20.54], [-6.28, 0.97, 19.19], [-7.76, 4.62, 19.23], [-9.15, 3.55, 29.23], [-10.56, 2.05, 29.19], [-9.15, 1.1, 27.91], [-10.56, 4.56, 27.9], [-9.15, 3.69, 26.4], [-10.56, 1.95, 26.38], [-9.15, 1.09, 24.95], [-10.56, 4.57, 24.94], [-9.15, 3.69, 23.47], [-10.56, 1.97, 23.5], [-9.15, 1.09, 22.02], [-10.56, 4.56, 22.02], [-9.16, 3.7, 20.5], [-10.55, 1.96, 20.64], [-9.13, 1.1, 19.07], [-10.54, 4.64, 19.2], [-11.97, 3.55, 29.23], [-13.38, 2.05, 29.19], [-11.97, 1.1, 27.91], [-13.38, 4.56, 27.9], [-11.97, 3.69, 26.4], [-13.38, 1.95, 26.38], [-11.97, 1.09, 24.95], [-13.38, 4.57, 24.94], [-11.97, 3.7, 23.47], [-13.39, 1.97, 23.48], [-11.97, 1.1, 22.07], [-13.39, 4.56, 22.0], [-11.96, 3.74, 20.51], [-13.43, 2.01, 20.54], [-11.97, 1.15, 19.26], [-13.34, 4.74, 19.22], [-0.68, 3.55, 29.23], [-2.09, 2.05, 29.19], [-0.68, 1.1, 27.91], [-2.09, 4.56, 27.9], [-0.68, 3.69, 26.4], [-2.09, 1.95, 26.38], [-0.68, 1.09, 24.95], [-2.09, 4.57, 24.94], [-0.68, 3.69, 23.46], [-2.08, 1.97, 23.48], [-0.68, 1.1, 22.0], [-2.09, 4.55, 22.0], [-0.69, 3.69, 20.48], [-2.09, 1.98, 20.57], [-0.74, 1.02, 19.01], [-2.09, 4.51, 19.09], [-3.5, 3.55, 29.23], [-4.91, 2.05, 29.19], [-3.5, 1.1, 27.91], [-4.91, 4.56, 27.9], [-3.5, 3.69, 26.4], [-4.92, 1.95, 26.38], [-3.5, 1.09, 24.95], [-4.92, 4.57, 24.94], [-3.5, 3.69, 23.47], [-4.91, 1.96, 23.5], [-3.5, 1.09, 22.04], [-4.91, 4.54, 22.01], [-3.51, 3.71, 20.53], [-4.92, 1.98, 20.63], [-3.54, 1.16, 19.19], [-4.87, 4.54, 19.06]], "largest_force_eV_per_A": 0.068}, "run_times": ["structure search with the learned potential PET-MAD and D3 (152 atoms): 183 s on 16 vCPUs (AMD EPYC).", "r²SCAN+rVV10 relaxation of a slab in our DFT code, 5 runs (72 to 152 atoms): 114 to 1,335 s each on 16 vCPUs (Intel Xeon).", "r²SCAN+rVV10 single point of a slab in our DFT code, 5 runs (72 to 152 atoms): 49 to 570 s each on 16 vCPUs (Intel Xeon)."]}